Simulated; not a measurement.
{"formula": "MnNi4Al3", "space_group": "R-3m", "property": "electric field gradients and quadrupole couplings", "method": {"name": "r²SCAN", "program": "our DFT code", "known_error": "In our tests on 74 crystals, none a known magnet or with a U, 83 quadrupole couplings lay typically 10% from the measured ones, but small ones can be far off, and in four salts with nearly degenerate d orbitals Fe's Mössbauer splittings were mostly 1.6 to 3 times too large."}, "notes": ["The gradients are for atoms at rest. Vzz is the tensor's principal value of largest size. A coupling is the size of eQVzz/h, for the isotope's tabulated quadrupole moment Q (Stone, IAEA, INDC(NDS)-0833, 2021). A site's number counts its element's sites in the structure's order.", "The gradients are those of the magnetic state, whose order, uneven filling of the orbitals or slight distortion can give a site a gradient or an asymmetry that the structure's symmetry forbids. Where it makes a site's atoms differ, the largest is given. An NQR line leaves out the hyperfine field of that order, which would split it.", "The remaining notes are on the crystal's structure and ground state.", "r²SCAN can give a metal moments that are too large, or that the real one lacks, and can choose the wrong order."], "caution": "Some of these results are doubtful; see the notes after them.", "values": {"sites": {"Mn": {"Vzz_1e21_V_per_m2": -0.29, "asymmetry": 0.0, "isotope": "55Mn", "quadrupole_coupling_size_MHz": 2.27, "highest_NQR_line_MHz": 0.682}, "Ni1": {"Vzz_1e21_V_per_m2": -0.69, "asymmetry": 0.0, "isotope": "61Ni", "quadrupole_coupling_size_MHz": 2.68, "highest_NQR_line_MHz": 1.34}, "Ni2": {"Vzz_1e21_V_per_m2": 0.68, "asymmetry": 0.0, "isotope": "61Ni", "quadrupole_coupling_size_MHz": 2.66, "highest_NQR_line_MHz": 1.33}, "Al1": {"Vzz_1e21_V_per_m2": 0.33, "asymmetry": 0.0, "Vzz_axis": "along c (towards a neighbouring Ni)", "isotope": "27Al", "quadrupole_coupling_size_MHz": 1.16, "highest_NQR_line_MHz": 0.349}, "Al2": {"Vzz_1e21_V_per_m2": 0.01}}}, "structure": {"cell": {"a": 4.056, "c": 19.971}, "sites": [["Mn", "3a", 0, 0, 0], ["Ni", "6c", 0, 0, 0.1266], ["Ni", "6c", 0, 0, 0.3759], ["Al", "3b", 0, 0, 0.5], ["Al", "6c", 0, 0, 0.251]], "relaxed_in": "r²SCAN", "starting_structure": "a calculated one from the Alexandria database"}, "ground_state": {"method": "r²SCAN", "program": "our DFT code", "energy_above_hull_meV_per_atom": 10, "magnetic_order": "antiferromagnetic", "kind_of_order_is_decided_in_this_method": false}, "notes_on_the_results": {"notes": ["At Al2, a coarser mesh of k-points changes the gradient by 79%.", "By Löwdin's projections, Al1's p orbital along the axis of Vzz holds 0.82 electrons, and the two across it 0.83 each on average; Al2's p orbital along the axis of Vzz holds 0.90 electrons, and the two across it 0.89 each on average. These counts move charge from anions to cations, so they compare only between sites with like neighbours, and to about 0.03 electron. In our tests an imbalance of under 0.2 electron followed the gradient poorly.", "The gradient at Ni1 and Ni2 is less sure than the known error says. In our repeats of gradients over 0.3 × 10²¹ V/m² that passed our other checks, our DFT code's and VASP's sizes differed by over a quarter at 17 of 48 sites of Ni and 12 of 44 of Ir, against 4% of all others.", "At Mn, Ni1 and Ni2, a coarser mesh of k-points may change the gradient by up to a quarter, or by 0.04 × 10²¹ V/m² where it is small.", "At Al2 the asymmetry comes out as 0.00, with Vzz along c (towards a neighbouring Ni), and 27Al's coupling and highest NQR line as 0.023 and 0.007 MHz. Only Vzz is given as a value, and it shows only that the gradient is near zero, since in a metal so small a one may be mostly the k-mesh's noise.", "The remaining notes are on the crystal's structure and ground state.", "The magnetic order is undecided, since the lowest states are too close to rank with confidence."]}, "run_times": {"this_property": ["Our DFT code, r²SCAN single point with electric field gradients, 2 runs (16 atoms, spin-polarised): 29 s (432 k-points) and 55 s (1,024 k-points) on 16 vCPUs (AMD EPYC).", "Our DFT code, r²SCAN single point (16 atoms, 800 k-points, spin-polarised): 70 s on 16 vCPUs (AMD EPYC).", "Together these used 41 vCPU-minutes."]}}